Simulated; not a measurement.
{"material": "NiAl(110) on NaCl(001) (rock salt structure)", "family": "metal films on oxides and halides", "design": {"metal": "NiAl(110)", "substrate": "NaCl(001)"}, "interface": "NiAl(110) on NaCl(001) (rock salt structure)", "metal_structure": "caesium chloride", "model": "A clean film on a clean face, at 0 K. It is strained to a common cell with at least six of its atoms to a layer, and never to a smaller one or a multiple of that, even where the two lattices match, so it usually meets the face at many different sites. The work of adhesion is the work to part them, or twice the metal's surface energy if that is less. The contact angle follows from it by the Young–Dupré equation.", "method": "r²SCAN+rVV10 with PAW, in the DFT code. The learned potential PET-MAD searched for the face's reconstruction and the film's placing, and DFT relaxed the lowest that it found, with the ceramic's lower half held and the film's outer layers rigid. There is no dipole correction. Each material's crystal, the ceramic's surface energy and the metal's were calculated once beforehand, and aren't among this design's timed runs. The crystals are from the DFT code, and a surface energy whose method isn't given above is from the DFT code.", "check_against_measurements": {"summary": "The work of adhesion was compared with published wetting, mostly read at second hand (Harding 1970, Ogino 1973, Li 1992, Gladkikh 2015, and others). Nearly all is of liquid drops, whose works were divided by 0.78, the median ratio of the liquids' measured tensions to the calculated surface energies. On 46 pairs, changes were 0.73 J/m² off, against 0.84 for predicting none, but changes of substrate alone were no better than predicting none, and Fe, Co and Ni on silica came out about 1 J/m² too low. So the least change is supported only for a change of metal. A single contact angle, fitted to all pairs, does better, at 0.60. Pairs that reacted in the laboratory were left out, though some are allowed here, such as Ti on MgO. The angle was not scored, and the height and the barrier are unchecked. Three pairs that were found later, on Y₂O₃ and BaTiO₃, were missed by 0.4 to 0.6 J/m², and leave those figures nearly as they are. Only 16 of the listed crystals were compared, so the rest are unchecked, as are films of Sb, Bi and compounds.", "properties": {"work of adhesion": {"bar": "missed, with an error in a change of 0.73 J/m² where at most 0.45 was allowed, and 73% of signs right where 80% were needed", "least_change_taken_as_resolved": "0.8 J/m²"}}, "failed": {"a work of adhesion's change between two substrates": "an error in a change of 0.68 J/m², against a bar of 0.45 and 0.60 for predicting no change"}}, "warnings": ["The film is perfectly ordered, and none of its elements is let gather at a face. Its contact angle is only formal."], "work_of_adhesion_J_per_m2": 0.27, "work_to_part_J_per_m2": 0.27, "work_to_part_before_sides_relax_J_per_m2": 0.28, "work_to_part_by_PET_MAD_J_per_m2": 0.02, "given_back_as_sides_relax_J_per_m2": {"film": 0.0, "ceramic": 0.0}, "contact_angle_degrees": 150, "metal_surface_energy_J_per_m2": 2.0, "ceramic_surface_energy_mean_of_both_faces_J_per_m2": 0.27, "first_layer_above_highest_ceramic_atom_angstrom": 3.42, "first_layer_to_nearest_ceramic_atom": {"Al–Na": {"least_angstrom": 3.7, "mean_angstrom": 3.78, "film_atoms": 4, "film_atoms_near_the_least": 4, "near_means_within_angstrom": 0.35}, "Al–Cl": {"least_angstrom": 3.62, "mean_angstrom": 3.72, "film_atoms": 4, "film_atoms_near_the_least": 4, "near_means_within_angstrom": 0.35}, "Ni–Na": {"least_angstrom": 3.56, "mean_angstrom": 3.87, "film_atoms": 4, "film_atoms_near_the_least": 2, "near_means_within_angstrom": 0.35}, "Ni–Cl": {"least_angstrom": 3.52, "mean_angstrom": 3.83, "film_atoms": 4, "film_atoms_near_the_least": 2, "near_means_within_angstrom": 0.35}}, "in_the_top_angstrom_of_a_cell_of_the_bare_face": "1 Cl and 1 Na", "area_angstrom2": 46.5, "film_principal_strains": [0.0333, -0.0258], "angle_as_laid_between_film_shortest_in_plane_bond_and_face_shortest_repeat_degrees": 11.3, "k_mesh": [5, 3, 1], "electron_barrier_with_HSE06_edges_eV": 3.57, "ceramic_HSE06_gap_on_its_mesh_eV": 6.65, "barrier_range_over_the_middle_atoms_eV": 0.1, "barrier_definition": "The bulk's HSE06 conduction edge, lined up on the electrostatic potential at the slab's middle atoms, less the slab's r²SCAN+rVV10 Fermi level. The range is the span of those atoms' line-ups. That span is between single sites of a thin, relaxed slab, and isn't the mean's error. In 173 test designs the innermost atoms alone moved the mean by at most about 0.25 eV.", "crystals": ["NiAl is indexed in Pm-3m, with a = 2.857 Å, as DFT relaxed it. It started from the Crystallography Open Database's entry 9008802, which PET-MAD relaxed first."], "structure_relaxed_by_PET_MAD": {"cell_angstrom": [[3.937, 3.937, 0.0], [-7.873, 3.937, 0.0], [0.0, 0.0, 26.178]], "elements": ["Na", "Na", "Na", "Cl", "Cl", "Cl", "Na", "Na", "Na", "Cl", "Cl", "Cl", "Na", "Na", "Na", "Cl", "Cl", "Cl", "Al", "Al", "Al", "Al", "Ni", "Ni", "Ni", "Ni", "Al", "Al", "Al", "Al", "Ni", "Ni", "Ni", "Ni", "Al", "Al", "Al", "Al", "Ni", "Ni", "Ni", "Ni", "Al", "Al", "Al", "Al", "Ni", "Ni", "Ni", "Ni"], "positions_angstrom": [[-1.966, 5.905, 5.595], [-5.903, 5.905, 5.595], [-1.966, 1.969, 5.595], [-3.935, 3.937, 5.5], [-7.872, 3.937, 5.5], [0.001, 3.937, 5.5], [-3.937, 3.937, 8.342], [0.0, 0.0, 8.342], [-0.0, 3.937, 8.342], [-1.968, 5.905, 8.342], [1.968, 1.968, 8.342], [-1.968, 1.968, 8.342], [-1.975, 5.912, 11.138], [-5.9, 5.901, 11.086], [-1.958, 1.959, 11.167], [-3.928, 3.932, 11.136], [-7.871, 3.938, 11.146], [0.005, 3.936, 11.2], [-0.122, 6.039, 14.534], [-3.076, 8.989, 14.53], [1.845, 8.007, 14.534], [-5.041, 7.024, 14.526], [0.372, 3.575, 14.599], [-2.571, 6.518, 14.655], [2.33, 5.555, 14.654], [-0.619, 8.503, 14.628], [1.348, 4.552, 16.594], [-1.596, 7.516, 16.602], [3.33, 6.534, 16.595], [-3.571, 5.54, 16.602], [-1.106, 5.051, 16.662], [-4.06, 8.005, 16.645], [0.863, 7.019, 16.656], [-2.09, 9.972, 16.669], [-0.118, 6.032, 18.658], [-3.071, 8.984, 18.658], [1.85, 8.0, 18.658], [-5.039, 7.016, 18.658], [0.374, 3.571, 18.658], [-2.579, 6.524, 18.658], [2.342, 5.54, 18.658], [-0.61, 8.492, 18.658], [1.358, 4.556, 20.678], [-1.595, 7.508, 20.678], [3.326, 6.524, 20.678], [-3.563, 5.54, 20.678], [-1.103, 5.048, 20.678], [-4.055, 8.0, 20.678], [0.866, 7.016, 20.678], [-2.087, 9.968, 20.678]]}, "structure_relaxed_by_DFT": {"cell_angstrom": [[3.937, 3.937, 0.0], [-7.873, 3.937, 0.0], [0.0, 0.0, 26.178]], "elements": ["Na", "Na", "Na", "Cl", "Cl", "Cl", "Na", "Na", "Na", "Cl", "Cl", "Cl", "Na", "Na", "Na", "Cl", "Cl", "Cl", "Al", "Al", "Al", "Al", "Ni", "Ni", "Ni", "Ni", "Al", "Al", "Al", "Al", "Ni", "Ni", "Ni", "Ni", "Al", "Al", "Al", "Al", "Ni", "Ni", "Ni", "Ni", "Al", "Al", "Al", "Al", "Ni", "Ni", "Ni", "Ni"], "positions_angstrom": [[-1.966, 5.905, 5.595], [-5.903, 5.905, 5.595], [-1.966, 1.969, 5.595], [-3.935, 3.937, 5.5], [-7.872, 3.937, 5.5], [0.001, 3.937, 5.5], [-3.937, 3.937, 8.342], [0.0, 0.0, 8.342], [0.0, 3.937, 8.342], [-1.968, 5.905, 8.342], [1.968, 1.968, 8.342], [-1.968, 1.968, 8.342], [-1.98, 5.917, 11.117], [-5.902, 5.902, 11.068], [-1.961, 1.962, 11.14], [-3.933, 3.933, 11.141], [-7.876, 3.939, 11.149], [-0.003, 3.94, 11.141], [-0.12, 6.036, 14.495], [-3.076, 8.984, 14.491], [1.847, 8.002, 14.495], [-5.038, 7.022, 14.49], [0.374, 3.572, 14.627], [-2.575, 6.52, 14.659], [2.335, 5.547, 14.664], [-0.617, 8.5, 14.636], [1.352, 4.554, 16.586], [-1.595, 7.514, 16.586], [3.328, 6.53, 16.585], [-3.568, 5.54, 16.586], [-1.102, 5.048, 16.61], [-4.057, 8.003, 16.599], [0.861, 7.021, 16.607], [-2.09, 9.972, 16.614], [-0.121, 6.035, 18.622], [-3.073, 8.988, 18.622], [1.847, 8.003, 18.622], [-5.042, 7.019, 18.622], [0.371, 3.575, 18.622], [-2.581, 6.527, 18.622], [2.34, 5.543, 18.622], [-0.613, 8.495, 18.622], [1.355, 4.559, 20.643], [-1.597, 7.511, 20.643], [3.324, 6.527, 20.643], [-3.565, 5.543, 20.643], [-1.105, 5.051, 20.643], [-4.057, 8.003, 20.643], [0.863, 7.019, 20.643], [-2.089, 9.972, 20.643]]}, "run_times": ["search of a film's placings with PET-MAD (50 atoms): 28 s on 16 vCPUs (Intel Xeon).", "r²SCAN+rVV10 relaxation of a slab, 5 runs (18 to 50 atoms): 18 to 101 s each on 16 vCPUs (AMD EPYC, Intel Xeon).", "r²SCAN+rVV10 relaxation of a joined cell (50 atoms): 212 s on 16 vCPUs (Intel Xeon).", "r²SCAN+rVV10 relaxation of a bare slab, 2 runs (18 atoms): 24 to 41 s each on 16 vCPUs (Intel Xeon).", "r²SCAN+rVV10 relaxation of a bare film in the DFT code, 2 runs (32 atoms): 27 to 50 s each on 16 vCPUs (AMD EPYC, Intel Xeon).", "r²SCAN+rVV10 single point of a crystal (2 atoms): 5 s on 16 vCPUs (Intel Xeon).", "HSE06 single point of a crystal (2 atoms): 7 s on 16 vCPUs (Intel Xeon).", "r²SCAN+rVV10 single point of a joined cell (50 atoms): 27 s on 16 vCPUs (Intel Xeon)."]}